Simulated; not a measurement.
{"formula": "C5H2F4N2", "space_group": "P2_1/c", "property": "Bader charges", "method": {"name": "r²SCAN+rVV10, with Bader's analysis of the density", "program": "our DFT code", "known_error": "In our tests on over 100 crystals, our DFT code's and VASP's mean charges of an element differed by 0.01 e in the median, and by about 0.3 e at most, in perchlorates, where our DFT code's match a calculation with all the electrons."}, "notes": ["Sites are numbered by element in the order of the structure's list, and are given only where an element's atoms differ by 0.05 e or more.", "A Bader charge is not an oxidation state: in a salt it's usually smaller, and in an alloy it also counts how the atoms share the space.", "Our own script averages the atoms' charges, and gives any maximum of the density on a bond between two like atoms of a non-metal or metalloid to those atoms.", "The remaining notes are on the crystal's structure and ground state.", "In a crystal of molecules, the gap in r²SCAN+rVV10 was typically 35 to 45% narrower than by G₀W₀ in our tests."], "structure": {"cell": {"a": 5.94, "b": 13.038, "c": 7.101, "beta": 97.33}, "sites": [["C", "4e", 0.0379, 0.0886, 0.2068], ["C", "4e", 0.0804, 0.1912, 0.1873], ["C", "4e", 0.158, 0.5568, 0.2173], ["C", "4e", 0.2354, 0.7372, 0.1914], ["C", "4e", 0.2945, 0.637, 0.165], ["H", "4e", 0.1026, 0.0991, 0.7268], ["H", "4e", 0.3561, 0.0617, 0.6499], ["N", "4e", 0.0516, 0.7345, 0.7637], ["N", "4e", 0.2078, 0.042, 0.6942], ["F", "4e", 0.1801, 0.0167, 0.1559], ["F", "4e", 0.2656, 0.2205, 0.113], ["F", "4e", 0.3669, 0.6881, 0.6382], ["F", "4e", 0.4805, 0.6136, 0.0833]], "relaxed_in": "r²SCAN+rVV10", "starting_structure": "a measured one from the Crystallography Open Database"}, "values": {"mean_charges_e": {"C": 0.87, "H": 0.49, "N": -1.32, "F": -0.68}, "charges_of_unlike_sites_e": {"C1": 0.62, "C2": 1.23, "C3": 0.66, "C4": 1.25, "C5": 0.6, "N1": -1.35, "N2": -1.29}, "mean_basin_volumes_Å3": {"C": 7.3, "H": 3.0, "N": 15.6, "F": 15.1}}, "ground_state": {"method": "r²SCAN+rVV10", "program": "our DFT code", "energy_above_hull_meV_per_atom": 248, "magnetic_order": "none"}, "notes_on_the_results": {"notes": ["The remaining notes are on the crystal's structure and ground state.", "Its volume ends 10% smaller than in the measured structure from which it began. The calculation leaves out thermal and zero-point expansion."]}, "run_times": {"this_property": ["Our DFT code, r²SCAN+rVV10 single point with Bader charges (52 atoms, 80 k-points): 44 s on 16 vCPUs (Intel Xeon)."]}}